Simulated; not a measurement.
{"formula": "RbK2Cu2F7", "space_group": "I4/mmm", "property": "band gap", "method": {"name": "HSE06, without phonons or spin–orbit coupling", "program": "dft", "known_error": "In our tests on 44 magnetic insulators of 3d metals, HSE06 missed the measured gap, mostly an edge of absorption, by 0.7 eV on average, and was usually too wide."}, "notes": ["Excitations within a partly filled d shell can absorb light far below this gap.", "Coordinates of k are in the reciprocal axes of the conventional cell.", "The remaining notes are on the crystal's structure and ground state.", "Without a U, r²SCAN can turn an insulating oxide or halide with moments into a metal.", "r²SCAN can give a metal moments that are too large, or that the real one lacks, and can choose the wrong order."], "caution": "The crystal's structure or ground state is in some doubt; see the notes after the results.", "values": {"band_gap_eV": 2.66, "gap_type": "indirect", "valence_top_at": "zone-boundary point k = (0.5, 0.5, 0)", "conduction_bottom_at": "Γ", "least_direct_gap_eV": 3.53, "least_direct_gap_at": "zone-boundary point k = (0.5, 0.5, 0)", "sizes_of_the_largest_moments_within_atomic_spheres_μB": {"Cu": 0.84}}, "structure": {"cell": {"a": 4.113, "c": 20.608}, "sites": [["Rb", "2a", 0, 0, 0], ["K", "4e", 0, 0, 0.1828], ["Cu", "4e", 0, 0, 0.4034], ["F", "2b", 0, 0, 0.5], ["F", "4e", 0, 0, 0.3099], ["F", "8g", 0, 0.5, 0.097]], "relaxed_in": "r²SCAN", "starting_structure": "a calculated one from the Alexandria database"}, "ground_state": {"method": "r²SCAN", "program": "dft", "energy_above_hull_meV_per_atom": 27, "band_gap_eV": 0.0, "magnetic_order": "antiferromagnetic"}, "notes_on_the_results": {"notes": ["The structure was relaxed as a metal's, since r²SCAN leaves it no gap.", "The remaining notes are on the crystal's structure and ground state.", "The Cu ions lie on a symmetry axis and, by a rough count from the net moment, may have their d level partly filled, and no run started from a Jahn–Teller distortion that alternates from ion to ion. So r²SCAN could have missed a gap that needs such a distortion, or an order of the orbitals or charges."]}, "run_times": {"this_property": ["HSE06 single point with band energies (12 atoms, 147 k-points, bands at 3 k-points, spin-polarised): 2.1 min on 16 vCPUs (Intel Xeon)."]}}